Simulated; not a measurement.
{"material": "amorphous Si₅₀Sr₃₀Ti₂₀ oxide", "family": "silicate glasses and oxynitrides", "design": {"base": "Si", "second": "Sr", "second_percent": 30, "third": "Ti", "third_percent": 20, "fourth": null, "fourth_percent": 0, "nitrogen": 0}, "nominal_atomic_percent": {"O": 62.96, "Si": 18.52, "Sr": 11.11, "Ti": 7.41}, "method": "One cell of this glass, which learned potentials quenched from the melt and DFT then relaxed. One cell's values scatter about the glass's. Springs kept the hot anions from pairing. So fast a quench leaves more disorder than a real glass has, and the composition may really crystallise or unmix. VASP then calculated the cells in r²SCAN+rVV10 at one k-point, without spin. A cell counts as relaxed if no force is over 0.15 eV/Å. A learned potential proposes how the ions follow a strain or a field, and directions in which it slides are pinned. That can leave one cell's modulus a fifth too high. The moduli are Voigt's averages, an upper bound. Neighbours are counted within 1.32 times the cation's usual distance to its three nearest anions, and their means are over the cations. The mean bond length averages each kind of bond's median. The formation energy is from the elements' crystals and molecules, whose runs had their own cutoff and k-meshes, with no correction. The electrons' responses are plain r²SCAN's. The spectrum is of independent electrons on a finer mesh, with the empty bands raised by HSE06's shift. Tauc's line is fitted where α is 30,000 to 200,000 per cm, and no gap is given where it ends well below the cells' lowest transitions. The index is at 633 nm, from ε∞ in a finite field, with that spectrum's dispersion.", "check_against_measurements": {"summary": "Against measurements on dense films and bulk glasses of oxides and oxynitrides, this method's mean error, and its root-mean-square error in a change, were: density 1% low and 5% (45 cases); Young's modulus 18% low and 21% (29 cases); index 1% high and 3% (34 cases); dielectric constant κ 3% low and 37% (76 cases); Tauc gap 13% low and 23% (31 cases, and 1 with no value). Over amorphous materials of all sorts, they were 1% high and 2% for 50 bond lengths, and 1% high and 13% for 53 coordination numbers. No formation energy or thermal conductivity was compared.", "properties": {"density": {"bar": "met", "least_change_taken_as_resolved": "12%"}, "Young's modulus": {"bar": "missed, with an error in a change of 21% (23% among films), against a bar of 11% and 64% for predicting no change", "least_change_taken_as_resolved": "26%"}, "refractive index": {"bar": "missed, with an error in a change of 4.1% among films, against a bar of 3.5% and 19% for predicting no change", "least_change_taken_as_resolved": "7%"}, "dielectric constant κ": {"bar": "missed, with an error in a change of 37% (45% among films), against a bar of 15% and 90% for predicting no change", "least_change_taken_as_resolved": "45%"}, "Tauc gap": {"bar": "missed, with an error in a change of 23%, against a bar of 9% and 39% for predicting no change", "least_change_taken_as_resolved": "26%"}, "mean bond length": {"bar": "missed, with an error in a change of 2.7% among films, against a bar of 2% and 22% for predicting no change", "least_change_taken_as_resolved": "4%"}, "mean coordination number": {"bar": "missed, with an error in a change of 13% (15% among films), against a bar of 10% and 69% for predicting no change", "least_change_taken_as_resolved": "17%"}}}, "atoms_in_the_cell": {"O": 61, "Si": 18, "Sr": 11, "Ti": 7}, "density_g_per_cm3": 3.345, "youngs_modulus_gpa": 66.04, "mean_coordination": 5.111, "mean_bond_length_angstrom": 2.084, "formation_energy_ev_per_atom": -3.152, "static_dielectric_constant": 9.281, "refractive_index": 1.705, "tauc_gap_ev": 4.799, "bulk_modulus_gpa": 54.01, "shear_modulus_gpa": 25.474, "electronic_dielectric_constant": 2.837, "hse06_gap_between_levels_at_gamma_ev": 4.173, "failures": [], "structure_from_the_learned_potential": {"cubic_cell_side_angstrom": 11.13, "positions_angstrom": {"O": [[4.128, 1.844, 5.22], [7.747, 10.62, 5.277], [2.153, 2.906, 3.554], [2.128, 5.535, 9.83], [4.593, 5.194, 7.883], [10.176, 0.943, 0.946], [8.632, 5.879, 3.999], [4.198, 10.189, 5.542], [7.37, 10.926, 9.01], [8.571, 1.744, 10.291], [0.403, 8.763, 7.048], [3.634, 0.646, 3.143], [1.325, 10.19, 3.006], [11.104, 5.778, 4.833], [9.167, 5.242, 6.524], [2.433, 3.713, 0.998], [9.506, 7.731, 5.838], [1.732, 7.925, 4.923], [6.339, 5.984, 2.572], [11.102, 10.873, 9.591], [10.849, 9.453, 1.073], [2.186, 6.558, 7.218], [10.808, 1.167, 3.413], [8.508, 11.058, 2.745], [10.74, 10.353, 5.052], [8.912, 3.62, 8.47], [0.799, 2.991, 9.991], [10.836, 5.459, 8.596], [2.438, 3.49, 7.435], [5.979, 7.008, 0.203], [5.883, 1.633, 0.785], [5.18, 9.962, 7.782], [2.942, 0.442, 7.558], [6.341, 1.482, 3.802], [10.961, 3.353, 6.84], [1.955, 1.202, 0.276], [6.81, 1.517, 6.901], [5.707, 9.41, 10.347], [9.194, 0.77, 7.315], [5.483, 4.5, 0.482], [6.653, 7.434, 8.722], [6.03, 10.149, 3.307], [6.974, 3.97, 4.071], [6.438, 2.966, 9.193], [1.65, 0.865, 4.955], [8.08, 5.37, 0.619], [2.282, 5.376, 2.946], [8.155, 8.549, 10.665], [10.98, 6.114, 0.043], [3.591, 2.903, 10.09], [1.869, 7.722, 2.018], [8.123, 8.565, 3.34], [2.939, 8.913, 7.628], [4.935, 0.685, 9.669], [2.034, 9.823, 0.495], [0.1, 3.918, 2.256], [10.864, 7.874, 3.446], [8.565, 2.025, 5.028], [8.643, 2.484, 2.565], [6.333, 6.19, 5.349], [0.937, 7.716, 9.251]], "Si": [[8.072, 0.877, 6.132], [9.591, 6.222, 5.267], [7.532, 2.51, 3.825], [0.603, 0.008, 4.072], [9.553, 1.113, 2.402], [3.694, 10.285, 7.102], [5.795, 10.59, 9.143], [6.566, 5.626, 0.969], [2.126, 2.726, 10.817], [1.19, 9.15, 1.712], [10.09, 4.376, 7.637], [2.899, 1.663, 4.234], [6.991, 5.606, 4.03], [0.604, 6.18, 9.795], [7.636, 9.987, 3.718], [1.67, 3.97, 2.404], [1.607, 7.972, 7.767], [6.692, 8.028, 10.217]], "Sr": [[10.683, 3.36, 4.546], [3.381, 6.097, 0.738], [9.871, 3.751, 0.123], [4.528, 2.29, 7.58], [4.874, 7.453, 6.734], [9.323, 7.418, 1.505], [7.766, 10.961, 0.334], [4.038, 11.066, 0.769], [0.828, 1.513, 7.915], [6.983, 5.149, 7.906], [9.408, 9.44, 8.389]], "Ti": [[1.231, 6.815, 3.654], [5.046, 0.241, 4.298], [0.493, 11.047, 0.073], [7.993, 1.873, 8.701], [11.049, 8.583, 5.219], [5.399, 2.777, 10.714], [2.832, 5.014, 8.101]]}}, "structure_relaxed_by_dft": {"cubic_cell_side_angstrom": 11.134, "positions_angstrom": {"O": [[4.141, 1.834, 5.205], [7.777, 10.625, 5.279], [2.153, 2.89, 3.536], [2.149, 5.547, 9.837], [4.622, 5.184, 7.921], [10.199, 0.939, 0.962], [8.624, 5.82, 4.032], [4.193, 10.181, 5.543], [7.401, 10.932, 9.012], [8.585, 1.723, 10.312], [0.402, 8.748, 7.054], [3.625, 0.622, 3.132], [1.288, 10.223, 2.978], [11.076, 5.83, 4.88], [9.142, 5.252, 6.584], [2.402, 3.719, 0.987], [9.453, 7.751, 5.85], [1.72, 7.934, 4.931], [6.381, 5.985, 2.524], [11.084, 10.892, 9.585], [10.843, 9.441, 1.042], [2.207, 6.56, 7.235], [10.791, 1.192, 3.456], [8.532, 11.04, 2.753], [10.744, 10.344, 5.059], [8.967, 3.607, 8.53], [0.799, 3.01, 9.968], [10.853, 5.486, 8.603], [2.464, 3.493, 7.415], [5.968, 7.017, 0.176], [5.908, 1.631, 0.798], [5.186, 9.997, 7.797], [2.956, 0.458, 7.569], [6.332, 1.443, 3.77], [10.975, 3.376, 6.829], [1.956, 1.204, 0.26], [6.825, 1.51, 6.927], [5.719, 9.448, 10.358], [9.215, 0.788, 7.309], [5.477, 4.498, 0.445], [6.644, 7.481, 8.719], [6.049, 10.122, 3.318], [6.912, 3.95, 4.012], [6.478, 2.961, 9.209], [1.664, 0.849, 4.96], [8.072, 5.373, 0.507], [2.246, 5.372, 2.944], [8.157, 8.561, 10.677], [11.008, 6.112, 0.059], [3.593, 2.907, 10.091], [1.879, 7.744, 2.03], [8.149, 8.543, 3.353], [2.947, 8.925, 7.645], [4.979, 0.735, 9.678], [2.03, 9.834, 0.481], [0.069, 3.905, 2.263], [10.862, 7.894, 3.438], [8.529, 2.046, 5.022], [8.624, 2.467, 2.548], [6.302, 6.186, 5.315], [0.949, 7.73, 9.266]], "Si": [[8.08, 0.882, 6.13], [9.547, 6.227, 5.313], [7.499, 2.498, 3.797], [0.593, 0.017, 4.081], [9.56, 1.11, 2.414], [3.699, 10.294, 7.109], [5.818, 10.624, 9.147], [6.565, 5.622, 0.919], [2.123, 2.731, 10.805], [1.181, 9.16, 1.7], [10.108, 4.383, 7.661], [2.903, 1.655, 4.226], [6.972, 5.587, 4.008], [0.622, 6.188, 9.807], [7.659, 9.97, 3.727], [1.645, 3.961, 2.403], [1.62, 7.975, 7.778], [6.686, 8.057, 10.223]], "Sr": [[10.608, 3.416, 4.549], [3.373, 6.082, 0.749], [9.877, 3.733, 0.115], [4.557, 2.316, 7.556], [4.922, 7.457, 6.745], [9.329, 7.404, 1.494], [7.784, 10.952, 0.349], [4.041, 11.068, 0.751], [0.829, 1.52, 7.901], [7.015, 5.152, 8.098], [9.429, 9.428, 8.427]], "Ti": [[1.219, 6.838, 3.65], [5.042, 0.206, 4.278], [0.491, 11.054, 0.066], [8.032, 1.858, 8.712], [11.024, 8.566, 5.231], [5.41, 2.742, 10.704], [2.856, 5.011, 8.11]]}}, "run_times": ["melt and quench on the learned potential PET-MAD-S 1.6 (with VASP's single points, to correct its pressure), 6 runs (97 to 103 atoms): 8,134 to 9,674 s each on 4 vCPUs (AMD EPYC).", "r²SCAN+rVV10 relaxation in VASP, 6 runs (97 to 103 atoms): 535 to 1,975 s each on 16 vCPUs (AMD EPYC, Intel Xeon).", "r²SCAN response to a field in VASP, 4 runs (97 to 103 atoms): 1,597 to 2,746 s each on 16 vCPUs (AMD EPYC, Intel Xeon).", "r²SCAN+rVV10 force constants in VASP, 4 runs (97 to 103 atoms): 489 to 1,043 s each on 16 vCPUs (AMD EPYC, Intel Xeon).", "r²SCAN+rVV10 elastic constants in VASP, 6 runs (97 to 103 atoms): 925 to 1,516 s each on 16 vCPUs (AMD EPYC, Intel Xeon).", "HSE06 levels in VASP, 4 runs (97 to 103 atoms): 224 to 294 s each on 16 vCPUs (AMD EPYC, Intel Xeon).", "r²SCAN optical spectrum in VASP, 4 runs (97 to 103 atoms): 588 to 832 s each on 16 vCPUs (AMD EPYC)."]}